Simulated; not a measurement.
{"formula": "Cr3Ir5", "space_group": "I4/mmm", "property": "relaxed structure and formation energy", "method": {"name": "r²SCAN", "program": "dft", "known_error": "On magnetic metals in our tests, it missed measured formation enthalpies by 0.08 eV per atom and volumes by 2% on average. Its competing phases and elements may have used any of our builds. Put on one zero, their energies agreed within 0.13 meV per atom in nine of ten, but about one magnetic run in fifty ended in another state."}, "notes": ["A learned potential took the relaxation's first steps, and DFT finished it. No distortion of lower symmetry was looked for, except any that an order of spins or orbitals brings, so the crystal may be unstable against one.", "The values with spin–orbit coupling rest on a further run, with no atom moved and the spins started along c. All the others leave it out.", "The hull is built from a list of measured and predicted phases of these elements, in the same method. Most of those were relaxed by a learned potential and then loosely by DFT, which in a few left the potential's cell as it was.", "In our tests the cohesive energies of 22 transition metals missed by 0.4 eV per atom on average, and a compound carries its elements' errors in proportion.", "The states at the Fermi level are averaged over about 0.1 eV.", "A label such as Cr1 counts that element's sites, in the structure's order.", "The formation energy is relative to antiferromagnetic bcc Cr and fcc Ir.", "r²SCAN puts the magnetic metals Cr, Fe and Co too low in energy beside many of their compounds, so one that has been made can seem unstable, most of all where that element is among its competing phases. In our tests, the formation energies of CoSb, Co₂P, Zr₂Co, HfCo₂, FeGe, FeSi and Cr₃Si lay about 0.1 to 0.2 eV per atom above measured ones, but those of Pt's alloys with Cr or Fe (CrPt₃, FePt, FePt₃ and Fe₃Pt) lay about as far below.", "r²SCAN can give a metal moments that are too large, or that the real one lacks, and can choose the wrong order.", "r²SCAN's large moments on Cr made several metals' volumes over 5% too large in our tests."], "caution": "Some of these results are doubtful; see the notes after them.", "values": {"formation_energy_eV_per_atom": -0.254, "energy_above_hull_meV_per_atom": 0, "cohesive_energy_eV_per_atom": 6.01, "band_gap_eV": 0.0, "states_at_fermi_level_per_eV_per_atom": 0.68, "unenhanced_sommerfeld_coefficient_mJ_per_K2_per_mol_of_atoms": 1.6, "density_g_per_cm3": 16.9, "volume_Å3_per_atom": 13.72, "magnetic_order": "antiferromagnetic", "kind_of_order_is_decided_in_this_method": true, "net_moment_μB_per_formula_unit": 0.0, "formation_energy_with_spin_orbit_eV_per_atom": -0.254, "band_gap_with_spin_orbit_eV": 0.0, "states_at_fermi_level_with_spin_orbit_per_eV_per_atom": 0.71, "dimensions_of_bonding": 3, "is_polar": false, "nearest_neighbours_Å": {"Cr–Ir": 2.66, "Ir–Ir": 2.69}, "neighbours": {"Cr1": "12 Ir at 2.69 Å [cuboctahedron]", "Cr2": "8 Ir (4 at 2.66 and 4 at 2.71 Å) and 4 Cr at 2.69 Å [cuboctahedron]", "Ir1": "8 Ir at 2.69 Å and 4 Cr at 2.69 Å [cuboctahedron]", "Ir2": "6 Cr (2 at 2.66, 2 at 2.69 and 2 at 2.71 Å) and 6 Ir at 2.69 Å [cuboctahedron]"}, "lowest_mixture_of_other_formulas": [{"formula": "CrIr3", "space_group": "Pm-3m", "share_of_atoms": 0.5, "formation_energy_eV_per_atom": -0.249, "structure_is_from": "the Materials Project"}, {"formula": "CrIr", "space_group": "Pmma", "share_of_atoms": 0.5, "formation_energy_eV_per_atom": -0.249, "structure_is_by_analogy": true}], "energy_above_that_mixture_meV_per_atom": -4}, "structure": {"cell": {"a": 3.808, "c": 15.135}, "sites": [["Cr", "2a", 0, 0, 0], ["Cr", "4e", 0, 0, 0.2477], ["Ir", "2b", 0, 0, 0.5], ["Ir", "8g", 0, 0.5, 0.1252]], "relaxed_in": "r²SCAN", "before_relaxation": {"source": "a calculated one from the Alexandria database", "space_group": "I4/mmm", "cell": {"a": 3.81, "c": 15.091}, "sites": [["Cr", "2a", 0, 0, 0], ["Cr", "4e", 0, 0, 0.2485], ["Ir", "2b", 0, 0, 0.5], ["Ir", "8g", 0, 0.5, 0.1277]]}}, "notes_on_the_results": {"notes": ["Another structure of this formula, one from Alexandria in space group Cmmm, lies 5 meV per atom above the crystal, which counts as a tie, and has nearly the same volume."]}, "run_times": {"relaxation_and_ground_state": ["The learned potential PET-OMat, first guess at the structure, which DFT may not use (8 atoms): 8 s on 4 vCPUs (AMD EPYC).", "r²SCAN single point, 9 runs: from 6 s (8 atoms, 400 k-points, light settings) to 24 s (16 atoms, 200 k-points, spin-polarised, light settings) on 4 vCPUs (Intel Xeon), summing to 1.9 min.", "r²SCAN single point, 5 runs (16 atoms, spin-polarised): from 13 s (288 k-points, light settings) to 28 s (392 k-points) on 16 vCPUs, summing to 1.7 min.", "r²SCAN relaxation, 3 runs (spin-polarised): from 14 s (8 atoms, 400 k-points, 6 steps) to 16 s (16 atoms, 196 k-points, 6 steps) on 16 vCPUs (Intel Xeon), summing to 45 s.", "r²SCAN single point with band energies (16 atoms, 392 k-points, bands at 111 k-points, spin-polarised): 31 s on 16 vCPUs (AMD EPYC).", "r²SCAN single point with density of states (16 atoms, 98 k-points, 784-point k-mesh for the density of states, spin-polarised): 13 s on 16 vCPUs (Intel Xeon).", "r²SCAN+SOC single point with density of states (16 atoms, 98 k-points, 784-point k-mesh for the density of states): 43 s on 16 vCPUs (AMD EPYC).", "Together these used 70 vCPU-minutes."]}}